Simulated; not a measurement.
{"formula": "Na4PaU3N8", "space_group": "R-3m", "property": "effective masses", "method": {"name": "r²SCAN without spin–orbit coupling or phonons, as the bare bands' conductivity masses, averaged over each edge's carriers at 300 K", "program": "The DFT code and BoltzTraP2 26.3.1"}, "notes": ["A carrier's mass is the harmonic mean over directions.", "The distance to the next band is the least at one k-point, among the states within 0.1 eV of the edge.", "The masses are averaged over magnetic domains.", "A density-of-states mass is that of one band with both spins which would hold as many carriers.", "The moments are held in their order, which a real crystal may have lost at 300 K. Another order, even of nearly the same energy, can halve or double a heavy mass.", "The calculated cell is nearly 4 copies of a smaller one. That folds the bands, so the next band can be the same one, brought from another wavevector.", "In reality an actinide's 5f bands are much changed by spin–orbit coupling and by correlation, which are left out, so the figures for any edge that is made of them are only a rough guide.", "The remaining notes are on the crystal's structure and ground state.", "Few compounds of Pa have been made, so a missing competing phase is likelier than usual.", "A partly filled 5f shell has several states in r²SCAN, and a calculation can end in one that is up to 0.1 eV per atom above the lowest, with another gap and another ranking of the magnetic orders. In our tests against measurement, r²SCAN bound U₂N₃ too strongly, by 0.12 to 0.15 eV per atom, though it had UN's formation energy right.", "The ground state's moments on uranium are the spins alone, without the orbital moments that spin–orbit coupling brings. The real moments on uranium, and their order, may be quite different, or they may vanish.", "r²SCAN puts the filled 5f levels of uranium too high and the empty ones too low, so the real gap may be much wider than r²SCAN's.", "With spin–orbit coupling a gap in r²SCAN is usually too narrow, so it needn't be nearer the real one than the gap without.", "r²SCAN can choose the wrong magnetic order, or give one to a crystal that really has none."], "caution": "Some of these results are doubtful; see the notes after them.", "structure": {"cell": {"a": 7.066, "c": 16.875}, "sites": [["Na", "3a", 0, 0, 0], ["Na", "9e", 0.5, 0, 0], ["Pa", "3b", 0, 0, 0.5], ["U", "9d", 0.5, 0, 0.5], ["N", "6c", 0, 0, 0.2279], ["N", "18h", 0.165, 0.835, 0.1057]], "relaxed_in": "r²SCAN", "starting_structure": "a calculated one from the Alexandria database"}, "values": {"electron_mass_mₑ": 5.6, "electron_masses_by_direction_mₑ": {"in the ab plane": 4.1, "along c": 22}, "electron_density_of_states_mass_mₑ": 4.8, "effective_density_of_conduction_states_at_300_K_per_cm3": 2.6e+20, "distance_to_the_next_conduction_band_of_its_spin_eV": 0.0, "distance_to_the_conduction_bottom_of_the_other_spin_eV": 0.17, "hole_mass_mₑ": 9.2, "hole_masses_by_direction_mₑ": {"in the ab plane": 8.0, "along c": 13}, "hole_density_of_states_mass_mₑ": 6.4, "effective_density_of_valence_states_at_300_K_per_cm3": 4.1e+20, "distance_to_the_next_valence_band_of_its_spin_eV": 0.15, "distance_to_the_valence_top_of_the_other_spin_eV": 0.17}, "ground_state": {"method": "r²SCAN", "program": "dft", "energy_above_hull_meV_per_atom": 0, "magnetic_order": "ferrimagnetic", "kind_of_order_is_decided_in_this_method": false}, "notes_on_the_results": {"notes": ["The gap of these bands, 0.84 eV, is well under HSE06's, 2.62, so their edges may be other states than the real ones, or have other shapes.", "The remaining notes are on the crystal's structure and ground state.", "The magnetic order is undecided, since the lowest states are too close to rank with confidence.", "The gap depends on the order: in r²SCAN and on the same k-points, another state, with opposed spins and no net moment, has a gap that is 0.13 eV wider."], "on_the_method": {"known_error": "We have no test on magnets or on bands as narrow as its electrons' and holes', whose masses depend strongly on the functional, and whose real carriers often hop as small polarons."}}, "run_times": {"this_property": ["r²SCAN single point with band energies, 5 runs (16 atoms, 6×6×6 k-mesh, spin-polarised): from 41 s (bands at 194 k-points) to 71 s (bands at 286 k-points) on 16 vCPUs (Intel Xeon), summing to 4.7 min.", "BoltzTraP2, band interpolation and Boltzmann transport (16 atoms, 15 bands, 520 irreducible k-points): 11 s on 4 vCPUs (AMD EPYC).", "Together these used 76 vCPU-minutes."]}}